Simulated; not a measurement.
{"formula": "LaCuSnS3", "space_group": "P2_1/m", "property": "band gap", "method": {"name": "HSE06, without phonons or spin–orbit coupling, but for the values that name the coupling", "program": "dft", "known_error": "In our tests on 80 compounds of Cu or Ag, HSE06 missed the measured gap by 0.35 eV on average, and was usually too narrow."}, "notes": ["HSE06's band edges were sought on its k-mesh, at points where the ground state's bands lie at or near their edges, and where its own levels pointed to a narrower gap. So a place that symmetry doesn't fix is usually taken from those bands, and is only rough.", "The change that spin–orbit coupling makes to the gap is from HSE06 made self-consistent with it.", "Coordinates of k are in the reciprocal axes of the conventional cell."], "caution": "The crystal's structure or ground state is in some doubt; see the notes after the results.", "values": {"band_gap_eV": 2.15, "gap_type": "indirect", "valence_top_at": "near k = (0.44, 0.02, 0.14)", "conduction_bottom_at": "zone-boundary point k = (0, 0, 0.5)", "least_direct_gap_eV": 2.38, "least_direct_gap_at": "near k = (0.43, 0.01, 0.11)", "band_gap_with_spin_orbit_eV": 2.14, "least_direct_gap_with_spin_orbit_eV": 2.37}, "structure": {"cell": {"a": 4.383, "b": 10.944, "c": 6.467, "beta": 106.59}, "sites": [["La", "2a", 0, 0, 0], ["Cu", "2e", 0.3463, 0.25, 0.9028], ["Sn", "2e", 0.5889, 0.25, 0.5073], ["S", "2e", 0.0921, 0.25, 0.1619], ["S", "4f", 0.3799, 0.0759, 0.723]], "relaxed_in": "r²SCAN", "starting_structure": "a calculated one from the Alexandria database"}, "ground_state": {"method": "r²SCAN", "program": "dft", "energy_above_hull_meV_per_atom": 77, "band_gap_eV": 1.68, "band_gap_with_spin_orbit_eV": 1.67, "magnetic_order": "none"}, "notes_on_the_results": {"notes": ["The remaining notes are on the crystal's structure and ground state.", "The crystal's relaxation moved far from the starting structure."]}, "run_times": {"this_property": ["HSE06 single point with band energies, 2 runs (12 atoms): 9 s (12 k-points, bands at 3 k-points) and 33 s (40 k-points, bands at 8 k-points) on 16 vCPUs.", "HSE06+SOC single point with band energies (12 atoms, 12 k-points, bands at 3 k-points): 69 s on 16 vCPUs (Intel Xeon).", "Together these used 30 vCPU-minutes."]}}